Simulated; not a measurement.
{"subject": "Diffusion of one Cu adatom on Ti(0001) under 3% of biaxial compression", "series": ["Adatoms on Ti(0001) under 3% of biaxial compression, in which the adatom changes", "Cu adatoms on Ti(0001), under strain, in which the biaxial strain changes"], "substrate": "The cell has Ti₆₄ and one adatom, in 11.26 × 11.26 Å at 60°, and is 22.2 Å high. It was cut from the hcp crystal (a = 2.901 Å in PBEsol, and r²SCAN+rVV10's c/a of 1.580), with close-packed rows along x, and its lowest 32 atoms are held. In PBEsol the slab's moments of over 0.3 μB are all parallel. The clean slab was relaxed in each semilocal method, also from one random shake, after which it distorted by up to 0.34 Å in PBEsol (which lowers the cell by 0.03 eV). Each method keeps its own lowest structure, and the others' began from r²SCAN+rVV10's. No other reconstruction was tried, whatever the real face does.", "method": {"PBEsol": "Plane-wave PAW in the DFT code, with a cutoff of 420 eV (the middle of a smooth one), 3 × 3 k-points centred on Γ, Gaussian smearing of 0.15 eV extrapolated to zero, and a dipole correction. Spin is collinear, with a free moment. Each site and saddle is converged to 0.03 eV/Å on DFT's own forces, and each saddle's DFT curvature along its path is negative or nearly zero, unless a doubt says otherwise. Forces had an SCF tolerance of 1e-6 eV an atom, which is looser than the default. Each energy had the default, and the program's search for lower electronic states. In a magnetic slab that search keeps the order of the slab's moments.", "r²SCAN+rVV10": "Converged in the same way at its own lattice constant (+0.9%), with a cutoff of 450 eV. Its points began at PBEsol's, and it had no search of its own for other sites or paths.", "RPBE": "Converged in the same way at its own lattice constant (+2.3%), with a cutoff of 420 eV. Its points began at PBEsol's, and it had no search of its own for other sites or paths.", "search": "The learned potential PET-MAD-S v1.6.0, corrected to this case's 211 PBEsol points, proposed the structures. From 25 unlike places it found 18 sites and traced 40 paths between sites, and 6 exchanges with one surface atom, of which DFT followed the lowest if it came within about 0.6 eV of the hops. Every energy here is DFT's, but which sites a saddle joins, and the stability of each point in other directions, rest on that corrected potential. An exchange that DFT didn't follow can still end far below the adatom's lowest site.", "left_out": "The energies have no zero-point or thermal part, and no spin–orbit coupling. The cell is neutral, and the surface has no defects but those named."}, "known_errors": ["No measurement on a strained, capped, alloyed or partly covered metal was compared. Against 87 measured barriers on flat faces, mostly of metals, r²SCAN+rVV10's median error is 26% (0.08 eV), more often too high than too low, which misses our mark of 20%. Between cases that share an adatom or a substrate and differ by over 0.1 eV, it has the right order in 169 of 186 pairs, with a mean error of 47% of the mean difference. The measurements have errors too, and those of different laboratories sometimes differ severalfold. On the 67 that all three have, the median errors are 25% in r²SCAN+rVV10, 26% in PBEsol and 19% in RPBE.", "Against 26 measured adsorption energies of metal atoms, nearly all on metals, r²SCAN+rVV10's median error is 26% (0.53 eV; always guessing the measured median gives 15%), and it binds too strongly in 21. That misses our mark of 10%.", "A harder search from other starts, begun on another potential, was made for 24 random cases of this sort. It changed none of 31 barriers by over 0.03 eV, and 2 more had a value in only one of the searches. Rearranged structures are only met by chance, and it met one over 0.1 eV below the usual search's lowest in 1 of those cases. In one its lowest site was 1.6 eV (20%) higher.", "In 15 random cases on flat metals, two more layers with a finer k-mesh and more vacuum changed barriers by a mean of 0.01 eV (2% of their mean size) and at most 0.03 eV, and adsorption energies by a mean of 0.04 eV (1% or less of their mean size) and at most 0.14 eV. In 1 case the larger cell gave no barrier. In one more the two cells' lowest sites were unlike structures, 2.8 eV apart.", "In 11 random cases on flat metals, a wider cell changed barriers by a mean of 0.01 eV (3% of their mean size) and at most 0.07 eV, and adsorption energies by a mean of 0.04 eV (1% of their mean size) and at most 0.11 eV. In one more the two cells' lowest sites were unlike structures, 1.1 eV apart."], "meanings": "An adsorption energy is from the clean slab and the free atom, and is negative where the atom binds. A barrier for hopping is the highest saddle on the lowest route that was found from the adatom's lowest site to a copy of it, less that site's energy. A structure counts as rearranged, and not as a site, if an atom of the slab has left its place, or if the adatom lies over 2 Å below where it would touch the slab from above (by covalent radii).", "doubts": ["Some of these results are doubtful; see the notes after them."], "energies_eV": {"barrier for hopping, in the easiest direction": {"PBEsol": 0.049, "r²SCAN+rVV10": 0.002}, "adsorption energy": {"PBEsol": -3.992, "r²SCAN+rVV10": -3.713, "RPBE": -3.086}}, "not_found": ["The barrier for hopping in the easiest direction isn't given in RPBE, as its top is in another magnetic order of the slab than its site."], "agreement_between_methods": ["The barrier for hopping spans 0.047 eV among these 2 methods, or 184% of their mean size.", "The adsorption energy spans 0.906 eV among these 3 methods, or 25% of their mean size.", "They agree on the sign of each energy that more than one of them gives."], "rates_per_second": {"about": "At 25, 100, 250 and 400 °C, for crossing one copy of that saddle from the site that its barrier counts from, by transition-state theory with no tunnelling or recrossing. Every method takes PBEsol's prefactors, which treat the adatom alone, on a held slab, as a quantum harmonic oscillator. The prefactors haven't been checked against measurements, and an error of 0.1 eV in a barrier changes a rate 49-fold at 25 °C and 5.6-fold at 400 °C.", "hopping, in the easiest direction": {"prefactor": "1.8e12, 1.8e12, 1.8e12, 1.8e12 (from vibrations of 1.6, 2.7 and 5.1 THz at the site, and 2.4 and 5.2 THz across the saddle)", "note": "The barrier is under 3 kT from 25 °C in PBEsol and r²SCAN+rVV10. The motion is then no longer by separate hops, and the rate is only a scale.", "PBEsol": "2.6e11, 3.8e11, 5.9e11, 7.5e11", "r²SCAN+rVV10": "1.6e12, 1.7e12, 1.7e12, 1.7e12", "fastest_over_slowest": "6.2, 4.3, 2.8, 2.2"}}, "routes_in_PBEsol": {"barrier for hopping, in the easiest direction": "Routes of this height span the whole plane. On the corrected potential one of them has 19 moves, of 2.2, 0.5, 2.3, 0.4, 2.4, 2.3, 0.5, 2.2, 0.2, 0.5, 2.2, 0.6, 2.3, 0.6, 2.3, 0.6, 2.2, 0.5 and 0.2 Å, and advances by (11.2, 0.0) Å. A move of under 0.3 Å is the surface's own rearrangement, such as a dimer's flip."}, "sites_and_saddles_in_PBEsol": {"lowest site": {"place": "0.4 Å from an fcc hollow (above no atom of the second layer)", "nearest_neighbours_A": "1 Ti at 2.46, 1 Ti at 2.48, 1 Ti at 2.64", "height_over_the_clean_slab's_outermost_atom_A": 1.42, "most_displaced_atom_of_the_slab": "Ti, by 0.48 Å", "adatom's_Hirshfeld_moment_muB_along_the_top_layer's": 0.0, "change_in_the_work_function_eV": -0.06, "atoms_around_the_adatom_A": "Cu 0.00 0.00 0.00; Ti 1.13 1.03 -1.92; Ti -0.41 -1.57 -1.88; Ti -1.73 0.97 -1.75; Ti 2.36 -1.36 -1.61; Ti -0.35 3.38 -1.54; Ti -3.13 -1.49 -1.66"}, "saddle of the hop": {"energy_over_the_lowest_site_eV": 0.049, "place": "0.2 Å from an hcp hollow (above an atom of the second layer)", "nearest_neighbours_A": "1 Ti at 2.46, 1 Ti at 2.53, 1 Ti at 2.57", "height_over_the_clean_slab's_outermost_atom_A": 1.47, "most_displaced_atom_of_the_slab": "Ti, by 0.39 Å", "adatom's_Hirshfeld_moment_muB_along_the_top_layer's": 0.0, "change_in_the_work_function_eV": 0.0, "adatom's_rough_share_of_the_motion_along_the_path": 0.64, "atoms_around_the_adatom_A": "Cu 0.00 0.00 0.00; Ti 1.31 -0.65 -1.97; Ti -1.59 -0.65 -1.86; Ti -0.14 1.78 -1.85; Ti -0.14 -3.04 -1.65; Ti 2.62 1.76 -1.53; Ti -2.98 1.80 -1.72; Ti -0.19 0.17 -4.10"}, "other site 1": {"energy_over_the_lowest_site_eV": -0.002, "place": "0.3 Å from an fcc hollow (above no atom of the second layer)", "nearest_neighbours_A": "1 Ti at 2.47, 1 Ti at 2.49, 1 Ti at 2.62", "height_over_the_clean_slab's_outermost_atom_A": 1.42, "most_displaced_atom_of_the_slab": "Ti, by 0.52 Å", "adatom's_Hirshfeld_moment_muB_along_the_top_layer's": 0.0, "change_in_the_work_function_eV": -0.06, "atoms_around_the_adatom_A": "Cu 0.00 0.00 0.00; Ti 1.20 1.00 -1.91; Ti -0.34 -1.59 -1.88; Ti -1.67 0.95 -1.77; Ti 2.44 -1.39 -1.60; Ti -0.29 3.36 -1.54; Ti -3.05 -1.51 -1.65"}, "other site 2": {"energy_over_the_lowest_site_eV": -0.002, "place": "0.4 Å from an fcc hollow (above no atom of the second layer)", "nearest_neighbours_A": "1 Ti at 2.46, 1 Ti at 2.49, 1 Ti at 2.63", "height_over_the_clean_slab's_outermost_atom_A": 1.42, "most_displaced_atom_of_the_slab": "Ti, by 0.28 Å", "adatom's_Hirshfeld_moment_muB_along_the_top_layer's": 0.0, "change_in_the_work_function_eV": -0.07, "atoms_around_the_adatom_A": "Cu 0.00 0.00 0.00; Ti 1.45 0.50 -1.92; Ti -1.57 0.46 -1.87; Ti -0.04 -1.95 -1.76; Ti -0.01 2.77 -1.61; Ti 2.74 -1.96 -1.53; Ti -2.87 -1.93 -1.66"}, "other site 3": {"energy_over_the_lowest_site_eV": -0.001, "place": "0.4 Å from an fcc hollow (above no atom of the second layer)", "nearest_neighbours_A": "1 Ti at 2.46, 1 Ti at 2.49, 1 Ti at 2.63", "height_over_the_clean_slab's_outermost_atom_A": 1.42, "most_displaced_atom_of_the_slab": "Ti, by 0.50 Å", "adatom's_Hirshfeld_moment_muB_along_the_top_layer's": 0.0, "change_in_the_work_function_eV": -0.06, "atoms_around_the_adatom_A": "Cu 0.00 0.00 0.00; Ti 1.17 1.01 -1.92; Ti -0.36 -1.58 -1.88; Ti -1.69 0.96 -1.76; Ti 2.41 -1.39 -1.60; Ti -0.31 3.36 -1.55; Ti -3.08 -1.50 -1.66"}}, "clean_surface": {"work_function_eV": {"PBEsol": 4.47, "r²SCAN+rVV10": 4.09, "RPBE": 4.13}, "top_layer's_d_band_centre_from_the_Fermi_level_eV": {"PBEsol": {"Ti": 1.12}}, "largest_Hirshfeld_moment_of_an_atom_muB": {"PBEsol": 0.34, "r²SCAN+rVV10": 1.49, "RPBE": 1.03}}, "free_atom": {"moment_muB": {"PBEsol": 1.0, "r²SCAN+rVV10": 1.0, "RPBE": 1.0}}, "notes_on_the_results": {"doubts": ["At the other site 1 an atom far from the adatom has moved by 0.5 Å, so its energy probably depends on the cell's size.", "For the saddle of the hop, other site 3 and clean slab, the program warned in PBEsol that it couldn't confirm the electronic state as the lowest.", "For the other site 1 and other site 2, the program warned in RPBE that it couldn't confirm the electronic state as the lowest.", "The clean slab takes another structure in PBEsol than in r²SCAN+rVV10, so their values are for unlike surfaces."]}, "run_times": ["r²SCAN+rVV10 relaxation of a bulk metal in the DFT code (2 atoms): 12 s on 8 vCPUs (AMD EPYC).", "r²SCAN+rVV10 relaxation of a clean slab (64 atoms): 1,683 s on 16 vCPUs (AMD EPYC).", "PBEsol relaxation of a bulk metal in the DFT code (2 atoms): 9 s on 8 vCPUs (AMD EPYC).", "PBEsol relaxation of a clean slab, 2 runs (64 atoms): 147 to 1,317 s each on 16 vCPUs (Intel Xeon).", "search for sites and paths on the learned potential PET-MAD-S v1.6.0 (65 atoms): 1,292 s on 8 vCPUs (Intel Xeon).", "PBEsol single points that steer the search in the DFT code, 50 runs (65 atoms): 82 to 627 s each on 16 vCPUs (AMD EPYC, AMD EPYC 9755, Intel Xeon, Intel Xeon 6975P-C, Intel Xeon Platinum 8488C).", "search for sites and paths on the learned potential PET-MAD-S v1.6.0, corrected to the DFT points so far, 15 runs (65 atoms): 573 to 2,142 s each on 16 vCPUs (AMD EPYC, Intel Xeon).", "PBEsol points that settle a minimum, and its search for lower states, in the DFT code, 16 runs (65 atoms): 511 to 2,164 s each on 16 vCPUs (AMD EPYC, AMD EPYC 9755, Intel Xeon).", "PBEsol points that settle a saddle, and its search for lower states, in the DFT code, 10 runs (65 atoms): 802 to 3,534 s each on 16 vCPUs (AMD EPYC, Intel Xeon).", "PBEsol single point of a clean slab, with the search for lower states, in the DFT code (64 atoms): 694 s on 16 vCPUs (Intel Xeon).", "PBEsol states of a free atom in the DFT code (1 atoms): 11 s on 8 vCPUs (AMD EPYC).", "PBEsol single points for the adatom's vibrations in the DFT code, 2 runs (65 atoms): 296 to 370 s each on 16 vCPUs (AMD EPYC, Intel Xeon).", "r²SCAN+rVV10 single point of a clean slab, with the search for lower states, in the DFT code (64 atoms): 656 s on 16 vCPUs (Intel Xeon 6975P-C).", "r²SCAN+rVV10 states of a free atom in the DFT code (1 atoms): 31 s on 8 vCPUs (AMD EPYC).", "r²SCAN+rVV10 points that settle a minimum, and its search for lower states, in the DFT code, 3 runs (65 atoms): 744 to 1,740 s each on 16 vCPUs (AMD EPYC, Intel Xeon).", "r²SCAN+rVV10 points that settle a saddle, and its search for lower states, in the DFT code, 3 runs (65 atoms): 755 to 1,902 s each on 16 vCPUs (AMD EPYC, Intel Xeon).", "RPBE relaxation of a bulk metal in the DFT code (2 atoms): 9 s on 8 vCPUs (AMD EPYC).", "RPBE relaxation of a clean slab, 2 runs (64 atoms): 71 to 881 s each on 16 vCPUs (Intel Xeon, Intel Xeon 6975P-C).", "RPBE single point of a clean slab, with the search for lower states, in the DFT code (64 atoms): 1,056 s on 16 vCPUs (AMD EPYC 9755).", "RPBE states of a free atom in the DFT code (1 atoms): 11 s on 8 vCPUs (AMD EPYC).", "RPBE points that settle a minimum, and its search for lower states, in the DFT code, 3 runs (65 atoms): 748 to 1,218 s each on 16 vCPUs (AMD EPYC, Intel Xeon).", "RPBE points that settle a saddle, and its search for lower states, in the DFT code, 3 runs (65 atoms): 708 to 2,214 s each on 16 vCPUs (AMD EPYC, Intel Xeon).", "PBEsol points that settle a minimum, and its search for lower states, in the DFT code, 2 runs (65 atoms): 76 to 79 s each on one H100.", "PBEsol points that settle a saddle, and its search for lower states, in the DFT code, 7 runs (65 atoms): 54 to 93 s each on one H100.", "PBEsol single points for the adatom's vibrations in the DFT code (65 atoms): 50 s on one H100.", "r²SCAN+rVV10 points that settle a saddle, and its search for lower states, in the DFT code, 2 runs (65 atoms): 78 to 86 s each on one H100.", "r²SCAN+rVV10 points that settle a minimum, and its search for lower states, in the DFT code (65 atoms): 74 s on one H100.", "RPBE points that settle a saddle, and its search for lower states, in the DFT code, 2 runs (65 atoms): 95 to 113 s each on one H100.", "RPBE points that settle a minimum, and its search for lower states, in the DFT code (65 atoms): 122 s on one H100."]}